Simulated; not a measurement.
{"fragment": "PH2", "formula": "PH2", "face": "NiAl(110)", "about": "Part of a network of reactions for the thermal atomic layer deposition of NiAl on itself. The slab was cut from the crystal at rev-vdW-DF2's lattice (a = 2.881 Å), and is 6.2 Å thick, with its lowest 50% of atoms held and Al and Ni outermost. In rev-vdW-DF2 it had the lowest surface energy of 8 endings of 5 low-index faces that aren't polar, each in its smallest cell, at chemical potentials midway between those of the film's equilibria with its two neighbouring solids. In rev-vdW-DF2's tests of this slab with Cl, CO and an adatom, a finer k-mesh than the energies' moved an energy of adsorption by up to 0.02 eV (1.2%), a wider cell (where the site was the same) by 0.01 eV (1.1%), and more held layers by 0.04 eV (2.9%), where the percentages are of those energies' mean size.", "method": "Plane-wave PAW DFT. rev-vdW-DF2 made the structures and vibrations, from starts that learned potentials proposed, and r²SCAN+rVV10, optB88-vdW and RPBE are single points on those structures. optB88-vdW is close kin to rev-vdW-DF2, so their agreement shows little, and RPBE has no dispersion, so it binds large fragments too weakly. A star marks what is adsorbed. Each fragment is alone in its cell on a clean face, where a film that grows is crowded and rough. Energies are electronic, with no zero-point energy unless they say so. The slab is Al32Ni32, with its lowest 32 atoms held, in a cell of 0.94 nm² by 22.5 Å, with a dipole correction. Its k-mesh is 2×2 shifted for structures and 3×3 for energies, which are extrapolated from a Gaussian smearing of 0.2 eV. Each energy had a search for lower electronic states. rev-vdW-DF2's also tested for a magnet, and the other methods have spin only where it found one. Free molecules and solids were relaxed in rev-vdW-DF2 too, in cells and meshes of their own, and each method has one cutoff for them and the slab. Atoms count as bonded within 1.22 times the sum of their covalent radii plus 0.1 Å, and hollows of different stacking aren't told apart. Wavenumbers are with the slab held still, so by the reduced mass the stretch of a bond to one of its atoms is too low, by up to about half where that atom is much the lighter.", "search": "The learned potential PET-MAD relaxed 32 starts, which were made by docking it at random sites. It then tried 16 changes to the lowest. Another learned potential relaxed 96 more starts. DFT relaxed 3 of the proposed structures.", "known_errors": ["Against 9 binding energies of H, O and small molecules on Ru, Rh and Ir, derived from measurements, the mean absolute error was 0.33 eV (29% of the mean size) in rev-vdW-DF2, 0.49 (43%) in r²SCAN+rVV10, 0.33 (29%) in optB88-vdW and 0.29 (25%) in RPBE. In rev-vdW-DF2, all of them were too strong. RPBE's error is mostly that of NH₃ and two alkanes, which it binds too weakly or not at all. In rev-vdW-DF2, 7 differences between them of over 0.2 eV (0.61 on average) were 25% off, and 100% had the right sign. So rev-vdW-DF2 missed our pass mark (0.2 eV and 25%, with differences under 50% off and 85% right in sign). Trends between faces are barely tested. No measured case had a halogen, a precursor or a large ligand, or was on Mo or a compound.", "A random 75 early fragments were searched again, about three times as hard and from another seed. In rev-vdW-DF2 that found a state over 0.1 eV lower (3% of a mean formation energy) in 6 of them, by at most 0.8 eV. The larger ones among them had had about 50 to 65 starts on PET-MAD, where later ones have 112."], "formation_energy_eV": {"reaction": "PH3(g) → PH2* + 0.5 H2(g)", "rev-vdW-DF2": -0.95, "r²SCAN+rVV10": -1.2, "optB88-vdW": -0.85, "RPBE": -0.47, "range": "0.73 eV, 84% of their mean size (0.35 eV without RPBE)", "signs": "agree"}, "in_rev-vdW-DF2": {"bonded": "P to 2 Al and 2 Ni", "bonds_to_the_slab_Å": {"P1–Ni(s)": [2.21, 2.21], "P1–Al(s)": [2.79, 2.79]}, "own_bonds_Å": {"P1–H2": 1.43, "P1–H3": 1.43}, "bader_charge_e": -0.3, "bader_charges_e": {"P1": 0.58, "H2": -0.44, "H3": -0.44}, "work_function_eV": {"clean": 4.89, "with_it": 4.6}, "d_band_centre_of_the_bonded_atoms_when_clean_eV": -1.53, "largest_move_of_a_slab_atom_Å": 0.15, "wavenumbers_cm-1": "128 206 295 424 443 449 1084 2256 2258", "poses_and_their_eV_above_it_on_the_structures_mesh": [["P to 2 Al and 2 Ni", 0.0], ["P to 1 Al and 2 Ni; H to 1 Ni", 0.09], ["P to 1 Al and 1 Ni", 0.16]], "structure_Å": "P1 0.00 0.00 1.67; H2 0.87 -0.62 2.62; H3 -0.87 0.62 2.62; Al(s) -1.76 1.24 -0.10; Al(s) 1.76 -1.24 -0.10; Ni(s) 0.81 1.14 -0.05; Ni(s) -0.81 -1.14 -0.05"}, "run_times": ["a search for a fragment's poses with the learned potential PET-MAD (67 atoms): 84 s on 16 vCPUs (AMD EPYC).", "relaxations with a learned potential, and not DFT (67 atoms): 3 s on one shared H100.", "rev-vdW-DF2 relaxation of a slab, 4 runs (64 to 67 atoms): 23 to 55 s each on 16 vCPUs (AMD EPYC, Intel Xeon).", "rev-vdW-DF2 single point on a slab, with a search for lower electronic states, 4 runs (64 to 67 atoms): 11 to 242 s each on 16 vCPUs (AMD EPYC).", "r²SCAN+rVV10 single point on a slab, with a search for lower electronic states, 2 runs (64 to 67 atoms): 71 to 125 s each on 16 vCPUs (AMD EPYC).", "optB88-vdW single point on a slab, with a search for lower electronic states, 2 runs (64 to 67 atoms): 18 to 40 s each on 16 vCPUs (AMD EPYC).", "RPBE single point on a slab, with a search for lower electronic states, 2 runs (64 to 67 atoms): 17 to 31 s each on 16 vCPUs (AMD EPYC).", "rev-vdW-DF2 force constants of an adsorbate by finite differences in the DFT code (67 atoms): 200 s on 16 vCPUs (AMD EPYC)."]}